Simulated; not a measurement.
{"subject": "Diffusion of one C adatom on fcc Co(100)", "series": ["Adatoms on fcc Co(100), in which the adatom changes", "C adatoms on metals' fcc (100) faces, in which the substrate's metal changes"], "substrate": "The cell has Co₈₀ and one adatom, in 10.06 × 10.06 Å at 90°, and is 22.8 Å high. It was cut from the fcc crystal (a = 3.557 Å in RPBE), with close-packed rows along x, and its lowest 32 atoms are held. In RPBE the slab's moments of over 0.3 μB are all parallel. The clean slab was relaxed in each semilocal method, also from one random shake, which found nothing lower by over 0.02 eV. No other reconstruction was tried, whatever the real face does.", "method": {"RPBE": "Plane-wave PAW in the DFT code, with a cutoff of 420 eV (the middle of a smooth one), 3 × 3 k-points centred on Γ, Gaussian smearing of 0.15 eV extrapolated to zero, and a dipole correction. Spin is collinear, with a free moment. Each site and saddle is converged to 0.03 eV/Å on DFT's own forces, and each saddle's DFT curvature along its path is negative or nearly zero, unless a doubt says otherwise. Forces had an SCF tolerance of 1e-6 eV an atom, which is looser than the default. Each energy had the default, and the program's search for lower electronic states. In a magnetic slab that search keeps the order of the slab's moments.", "r²SCAN+rVV10": "Converged in the same way at its own lattice constant (-1.5%), with a cutoff of 510 eV. Its points began at RPBE's, and it had no search of its own for other sites or paths.", "search": "The learned potential PET-OMat-S v1.0.0, corrected to this case's 7 RPBE points, proposed the structures. From 5 unlike places it found 1 site and traced 1 path between sites. Exchange with the surface's atoms isn't covered. Every energy here is DFT's, but which sites a saddle joins, and the stability of each point in other directions, rest on that corrected potential.", "left_out": "The energies have no zero-point or thermal part, and no spin–orbit coupling. The cell is neutral, and the surface has no defects but those named."}, "known_errors": ["Against 87 measured barriers on flat faces, mostly of metals, r²SCAN+rVV10's median error is 26% (0.08 eV), more often too high than too low, which misses our mark of 20%. Between cases that share an adatom or a substrate and differ by over 0.1 eV, it has the right order in 169 of 186 pairs, with a mean error of 47% of the mean difference. The measurements have errors too, and those of different laboratories sometimes differ severalfold. On the 67 that all three have, the median errors are 25% in r²SCAN+rVV10, 26% in PBEsol and 19% in RPBE.", "Against 26 measured adsorption energies of metal atoms, nearly all on metals, r²SCAN+rVV10's median error is 26% (0.53 eV; always guessing the measured median gives 15%), and it binds too strongly in 21. That misses our mark of 10%.", "A harder search from other starts, begun on another potential, was made for 24 random cases of this sort. It changed none of 31 barriers by over 0.03 eV, and 2 more had a value in only one of the searches. Rearranged structures are only met by chance, and it met one over 0.1 eV below the usual search's lowest in 1 of those cases. In one its lowest site was 1.6 eV (20%) higher.", "In 15 random cases on flat metals, two more layers with a finer k-mesh and more vacuum changed barriers by a mean of 0.01 eV (2% of their mean size) and at most 0.03 eV, and adsorption energies by a mean of 0.04 eV (1% or less of their mean size) and at most 0.14 eV. In 1 case the larger cell gave no barrier. In one more the two cells' lowest sites were unlike structures, 2.8 eV apart.", "In 11 random cases on flat metals, a wider cell changed barriers by a mean of 0.01 eV (3% of their mean size) and at most 0.07 eV, and adsorption energies by a mean of 0.04 eV (1% of their mean size) and at most 0.11 eV. In one more the two cells' lowest sites were unlike structures, 1.1 eV apart."], "meanings": "An adsorption energy is from the clean slab and the free atom, and is negative where the atom binds. A barrier for hopping is the highest saddle on the lowest route that was found from the adatom's lowest site to a copy of it, less that site's energy. A structure counts as rearranged, and not as a site, if an atom of the slab has left its place, or if the adatom lies over 2 Å below where it would touch the slab from above (by covalent radii).", "energies_eV": {"barrier for hopping, in the easiest direction": {"RPBE": 1.787, "r²SCAN+rVV10": 1.607}, "adsorption energy": {"RPBE": -7.377, "r²SCAN+rVV10": -7.159}}, "rates_per_second": {"about": "At 25, 100, 250 and 400 °C, for crossing one copy of that saddle from the site that its barrier counts from, by transition-state theory with no tunnelling or recrossing. Every method takes RPBE's prefactors, which treat the adatom alone, on a held slab, as a quantum harmonic oscillator. The prefactors haven't been checked against measurements, and an error of 0.1 eV in a barrier changes a rate 49-fold at 25 °C and 5.6-fold at 400 °C.", "hopping, in the easiest direction": {"prefactor": "1.1e13, 1.0e13, 1.0e13, 1.0e13 (from vibrations of 10.4, 15.9 and 15.9 THz at the site, and 14.7 and 18.2 THz across the saddle)", "RPBE": "6.6e-18, 7.6e-12, 6.2e-5, 4.2e-1", "r²SCAN+rVV10": "7.3e-15, 2.0e-9, 3.3e-3, 9.3e0"}}, "routes_in_RPBE": {"barrier for hopping, in the easiest direction": "Routes of this height span the whole plane. On the corrected potential one of them has 1 move, of 2.5 Å, and advances by (2.5, 0.0) Å."}, "sites_and_saddles_in_RPBE": {"lowest site": {"place": "a fourfold hollow", "nearest_neighbours_A": "4 Co at 1.88, 1 Co at 2.03", "height_over_the_clean_slab's_outermost_atom_A": 0.33, "most_displaced_atom_of_the_slab": "Co, by 0.09 Å", "adatom's_Bader_charge_e": -0.96, "adatom's_Hirshfeld_moment_muB_along_the_top_layer's": -0.12, "change_in_the_work_function_eV": 0.11, "atoms_around_the_adatom_A": "C 0.00 0.00 0.00; Co 1.32 -1.31 -0.29; Co 1.31 1.32 -0.29; Co -1.32 1.32 -0.28; Co -1.32 -1.32 -0.29; Co 0.00 0.00 -2.03; Co 2.52 0.00 -2.04; Co 0.00 -2.52 -2.04; Co -2.52 0.00 -2.04; Co 0.00 2.52 -2.04; Co 3.77 -1.25 -0.33; Co 3.77 1.25 -0.33; Co -1.25 3.77 -0.34; Co 1.25 -3.77 -0.33; Co -3.77 -1.25 -0.33; Co 1.25 3.78 -0.34; Co -3.77 1.25 -0.33; Co -1.25 -3.77 -0.34; Co 2.52 -2.52 -2.05; Co 2.52 2.52 -2.05; Co -2.52 -2.52 -2.05; Co -2.52 2.52 -2.05"}, "saddle of the hop": {"energy_over_the_lowest_site_eV": 1.787, "place": "a bridge", "nearest_neighbours_A": "2 Co at 1.73", "height_over_the_clean_slab's_outermost_atom_A": 1.23, "most_displaced_atom_of_the_slab": "Co, by 0.07 Å", "adatom's_Bader_charge_e": -0.56, "adatom's_Hirshfeld_moment_muB_along_the_top_layer's": -0.13, "change_in_the_work_function_eV": 0.21, "adatom's_rough_share_of_the_motion_along_the_path": 0.95, "atoms_around_the_adatom_A": "C 0.00 0.00 0.00; Co 0.00 -1.28 -1.16; Co 0.00 1.28 -1.16; Co 2.51 1.26 -1.24; Co 2.51 -1.26 -1.24; Co -2.51 -1.26 -1.24; Co -2.51 1.26 -1.24; Co 1.25 0.00 -2.96; Co -1.25 0.00 -2.96; Co 0.00 3.76 -1.23; Co 0.00 -3.76 -1.23; Co 1.26 2.52 -2.94; Co 1.26 -2.52 -2.94; Co -1.26 -2.52 -2.94; Co -1.26 2.52 -2.94"}}, "clean_surface": {"work_function_eV": {"RPBE": 4.36, "r²SCAN+rVV10": 4.43}, "top_layer's_d_band_centre_from_the_Fermi_level_eV": {"RPBE": {"Co": -1.45}}, "largest_Hirshfeld_moment_of_an_atom_muB": {"RPBE": 1.9, "r²SCAN+rVV10": 1.97}}, "free_atom": {"moment_muB": {"RPBE": 2.0, "r²SCAN+rVV10": 2.0}}, "run_times": ["r²SCAN+rVV10 relaxation of a bulk metal in the DFT code (1 atoms): 13 s on 8 vCPUs (AMD EPYC).", "r²SCAN+rVV10 relaxation of a clean slab (80 atoms): 447 s on 16 vCPUs (AMD EPYC).", "RPBE relaxation of a bulk metal in the DFT code (1 atoms): 6 s on 8 vCPUs (AMD EPYC).", "RPBE relaxation of a clean slab, 2 runs (80 atoms): 51 to 376 s each on 16 vCPUs (AMD EPYC, Intel Xeon).", "search for sites and paths on the learned potential PET-OMat-S v1.0.0 (81 atoms): 79 s on 8 vCPUs (Intel Xeon).", "RPBE single points that steer the search in the DFT code, 2 runs (81 atoms): 17 to 18 s each on one H100.", "search for sites and paths on the learned potential PET-OMat-S v1.0.0, corrected to the DFT points so far, 2 runs (81 atoms): 112 to 124 s each on 8 vCPUs (AMD EPYC, Intel Xeon).", "RPBE points that settle a minimum, and its search for lower states, in the DFT code (81 atoms): 31 s on one H100.", "RPBE points that settle a saddle, and its search for lower states, in the DFT code (81 atoms): 38 s on one H100.", "RPBE single point of a clean slab, with the search for lower states, in the DFT code (80 atoms): 361 s on 16 vCPUs (AMD EPYC).", "RPBE states of a free atom in the DFT code (1 atoms): 84 s on 8 vCPUs (AMD EPYC 9755).", "RPBE single points for the adatom's vibrations in the DFT code, 2 runs (81 atoms): 28 to 50 s each on one H100.", "r²SCAN+rVV10 single point of a clean slab, with the search for lower states, in the DFT code (80 atoms): 563 s on 16 vCPUs (Intel Xeon).", "r²SCAN+rVV10 states of a free atom in the DFT code (1 atoms): 70 s on 8 vCPUs (Intel Xeon).", "r²SCAN+rVV10 points that settle a minimum, and its search for lower states, in the DFT code (81 atoms): 44 s on one H100.", "r²SCAN+rVV10 points that settle a saddle, and its search for lower states, in the DFT code (81 atoms): 96 s on one H100."]}